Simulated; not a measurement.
{"material": "amorphous Hf₃₄Ti₂₇La₂₁Ba₁₈ oxide", "family": "amorphous high-κ oxides", "design": {"base": "Hf", "second": "La", "second_percent": 21, "third": "Ti", "third_percent": 27, "fourth": "Ba", "fourth_percent": 18, "nitrogen": 0}, "nominal_atomic_percent": {"Ba": 6.63, "Hf": 12.52, "La": 7.73, "O": 63.17, "Ti": 9.94}, "method": "One cell of this glass, which learned potentials quenched from the melt and DFT then relaxed. One cell's values scatter about the glass's. Springs kept the hot anions from pairing. So fast a quench leaves more disorder than a real glass has, and the composition may really crystallise or unmix. VASP then calculated the cells in r²SCAN+rVV10 at one k-point, without spin. A cell counts as relaxed if no force is over 0.15 eV/Å. A learned potential proposes how the ions follow a strain or a field, and directions in which it slides are pinned. That can leave one cell's modulus a fifth too high. The moduli are Voigt's averages, an upper bound. Neighbours are counted within 1.32 times the cation's usual distance to its three nearest anions, and their means are over the cations. The mean bond length averages each kind of bond's median. The formation energy is from the elements' crystals and molecules, whose runs had their own cutoff and k-meshes, with no correction. The electrons' responses are plain r²SCAN's. The spectrum is of independent electrons on a finer mesh, with the empty bands raised by HSE06's shift. Tauc's line is fitted where α is 30,000 to 200,000 per cm, and no gap is given where it ends well below the cells' lowest transitions. The index is at 633 nm, from ε∞ in a finite field, with that spectrum's dispersion.", "check_against_measurements": {"summary": "Against measurements on dense films and bulk glasses of oxides and oxynitrides, this method's mean error, and its root-mean-square error in a change, were: density 1% low and 5% (45 cases); Young's modulus 18% low and 21% (29 cases); index 1% high and 3% (34 cases); dielectric constant κ 3% low and 37% (76 cases); Tauc gap 13% low and 23% (31 cases, and 1 with no value). Over amorphous materials of all sorts, they were 1% high and 2% for 50 bond lengths, and 1% high and 13% for 53 coordination numbers. No formation energy or thermal conductivity was compared.", "properties": {"density": {"bar": "met", "least_change_taken_as_resolved": "12%"}, "Young's modulus": {"bar": "missed, with an error in a change of 21% (23% among films), against a bar of 11% and 64% for predicting no change", "least_change_taken_as_resolved": "26%"}, "refractive index": {"bar": "missed, with an error in a change of 4.1% among films, against a bar of 3.5% and 19% for predicting no change", "least_change_taken_as_resolved": "7%"}, "dielectric constant κ": {"bar": "missed, with an error in a change of 37% (45% among films), against a bar of 15% and 90% for predicting no change", "least_change_taken_as_resolved": "57%"}, "Tauc gap": {"bar": "missed, with an error in a change of 23%, against a bar of 9% and 39% for predicting no change", "least_change_taken_as_resolved": "26%"}, "mean bond length": {"bar": "missed, with an error in a change of 2.7% among films, against a bar of 2% and 22% for predicting no change", "least_change_taken_as_resolved": "4%"}, "mean coordination number": {"bar": "missed, with an error in a change of 13% (15% among films), against a bar of 10% and 69% for predicting no change", "least_change_taken_as_resolved": "17%"}}}, "atoms_in_the_cell": {"Ba": 7, "Hf": 13, "La": 8, "O": 65, "Ti": 10}, "density_g_per_cm3": 6.455, "youngs_modulus_gpa": 81.524, "mean_coordination": 6.368, "mean_bond_length_angstrom": 2.319, "formation_energy_ev_per_atom": -3.566, "static_dielectric_constant": 19.614, "refractive_index": 2.048, "tauc_gap_ev": 4.506, "bulk_modulus_gpa": 81.811, "shear_modulus_gpa": 30.558, "electronic_dielectric_constant": 4.055, "hse06_gap_between_levels_at_gamma_ev": 4.509, "failures": [], "structure_from_the_learned_potential": {"cubic_cell_side_angstrom": 11.524, "positions_angstrom": {"Ba": [[2.094, 8.222, 1.184], [5.157, 7.512, 9.605], [1.447, 2.45, 8.278], [9.145, 2.116, 1.643], [9.984, 8.958, 7.979], [5.849, 10.467, 7.018], [10.418, 10.154, 1.856]], "Hf": [[4.12, 7.877, 4.272], [2.078, 7.335, 7.599], [4.144, 1.578, 5.308], [9.382, 2.124, 7.293], [7.275, 1.508, 4.829], [0.211, 2.225, 4.333], [3.499, 5.068, 1.832], [2.496, 5.195, 10.417], [7.497, 10.297, 11.052], [2.291, 10.478, 7.597], [7.897, 5.341, 8.116], [2.443, 2.084, 2.094], [1.844, 10.771, 4.336]], "La": [[11.524, 5.024, 2.289], [9.551, 7.173, 11.518], [11.522, 7.917, 4.656], [4.295, 0.419, 10.709], [5.271, 10.71, 2.388], [6.158, 4.24, 11.48], [2.894, 4.827, 5.31], [5.144, 3.484, 8.004]], "O": [[2.464, 7.341, 5.515], [4.26, 6.174, 7.309], [3.339, 2.86, 6.579], [0.193, 11.3, 8.951], [5.547, 4.933, 2.206], [1.763, 5.52, 0.801], [10.831, 1.328, 6.027], [10.631, 3.624, 7.917], [10.924, 5.613, 4.771], [7.769, 3.003, 8.332], [5.51, 8.207, 2.727], [8.407, 0.404, 6.266], [10.891, 2.321, 10.5], [1.598, 5.268, 7.381], [0.483, 2.241, 2.155], [8.084, 9.006, 1.335], [10.116, 4.683, 0.441], [6.653, 11.286, 9.504], [1.069, 9.986, 5.949], [4.678, 3.306, 4.29], [5.08, 5.935, 4.681], [3.539, 8.995, 7.678], [6.572, 4.829, 6.56], [3.363, 0.39, 1.544], [9.077, 0.026, 11.362], [5.787, 9.047, 0.08], [11.398, 0.18, 3.925], [8.494, 8.84, 10.095], [9.169, 0.891, 8.881], [3.326, 3.701, 9.496], [7.122, 7.146, 7.662], [8.06, 2.788, 11.003], [6.292, 0.136, 0.638], [2.287, 1.393, 4.078], [0.968, 9.406, 3.178], [3.204, 0.365, 8.681], [10.873, 7.212, 2.156], [8.652, 0.364, 3.711], [2.635, 9.952, 10.765], [9.839, 9.599, 5.251], [4.213, 5.782, 0.005], [3.065, 6.644, 2.996], [3.499, 9.722, 3.729], [5.502, 8.285, 5.677], [0.556, 4.729, 9.992], [1.096, 8.989, 8.51], [0.015, 7.068, 6.955], [7.133, 2.882, 3.361], [7.234, 6.463, 0.469], [9.343, 5.383, 6.613], [0.211, 11.286, 11.469], [2.624, 6.891, 9.495], [5.624, 0.453, 4.233], [5.85, 1.653, 6.424], [2.23, 3.99, 3.106], [6.322, 5.119, 9.407], [11.487, 8.629, 11.068], [3.591, 3.192, 0.901], [10.203, 3.397, 3.708], [8.496, 3.003, 5.67], [9.341, 5.587, 9.558], [7.864, 5.385, 4.006], [3.276, 11.364, 5.954], [5.724, 2.228, 9.959], [0.711, 3.637, 5.671]], "Ti": [[11.366, 5.113, 6.711], [0.932, 9.944, 10.266], [9.82, 11.365, 5.062], [5.766, 6.547, 6.406], [10.572, 0.585, 10.271], [9.178, 4.62, 4.876], [10.441, 4.171, 10.233], [6.132, 4.438, 3.808], [7.498, 1.706, 9.718], [6.611, 7.935, 1.293]]}}, "structure_relaxed_by_dft": {"cubic_cell_side_angstrom": 11.5, "positions_angstrom": {"Ba": [[2.158, 8.192, 1.187], [5.155, 7.502, 9.575], [1.449, 2.469, 8.238], [9.138, 2.117, 1.624], [9.912, 8.969, 7.924], [5.777, 10.466, 7.031], [10.435, 10.138, 1.856]], "Hf": [[4.103, 7.855, 4.278], [2.051, 7.342, 7.587], [4.118, 1.592, 5.28], [9.365, 2.098, 7.269], [7.256, 1.5, 4.809], [0.218, 2.215, 4.317], [3.48, 5.012, 1.84], [2.496, 5.184, 10.395], [7.495, 10.288, 11.053], [2.233, 10.482, 7.624], [7.891, 5.317, 8.099], [2.397, 2.032, 2.058], [1.827, 10.743, 4.367]], "La": [[11.499, 5.026, 2.296], [9.538, 7.151, 11.494], [11.467, 7.902, 4.634], [4.289, 0.473, 10.688], [5.25, 10.675, 2.379], [6.133, 4.222, 11.453], [2.854, 4.845, 5.278], [5.136, 3.468, 7.977]], "O": [[2.45, 7.337, 5.511], [4.273, 6.129, 7.296], [3.336, 2.889, 6.546], [0.272, 11.299, 8.907], [5.533, 4.938, 2.196], [1.763, 5.502, 0.802], [10.803, 1.325, 6.001], [10.575, 3.615, 7.917], [10.957, 5.589, 4.771], [7.752, 2.979, 8.298], [5.451, 8.183, 2.705], [8.379, 0.39, 6.254], [10.911, 2.315, 10.476], [1.6, 5.274, 7.35], [0.435, 2.17, 2.126], [8.053, 9.004, 1.348], [10.115, 4.683, 0.43], [6.643, 11.275, 9.496], [1.037, 9.942, 5.974], [4.626, 3.32, 4.23], [5.081, 5.932, 4.672], [3.492, 8.992, 7.673], [6.579, 4.811, 6.537], [3.339, 0.345, 1.509], [9.086, 0.039, 11.337], [5.772, 9.046, 0.081], [11.385, 0.156, 3.937], [8.497, 8.842, 10.077], [9.187, 0.87, 8.857], [3.326, 3.667, 9.507], [7.137, 7.125, 7.654], [8.084, 2.828, 10.955], [6.327, 0.165, 0.663], [2.283, 1.374, 4.044], [1.007, 9.366, 3.173], [3.247, 0.391, 8.656], [10.835, 7.199, 2.176], [8.637, 0.39, 3.689], [2.641, 9.914, 10.715], [9.793, 9.565, 5.202], [4.193, 5.776, 0.024], [3.033, 6.561, 3.047], [3.51, 9.716, 3.786], [5.483, 8.272, 5.685], [0.564, 4.724, 9.949], [1.051, 8.955, 8.52], [11.488, 7.061, 6.96], [7.109, 2.882, 3.344], [7.216, 6.464, 0.446], [9.324, 5.379, 6.575], [0.238, 11.263, 11.438], [2.632, 6.877, 9.467], [5.589, 0.476, 4.202], [5.826, 1.657, 6.396], [2.166, 3.926, 3.081], [6.321, 5.104, 9.383], [11.493, 8.598, 11.123], [3.588, 3.146, 0.895], [10.186, 3.386, 3.704], [8.474, 2.99, 5.655], [9.339, 5.597, 9.529], [7.852, 5.382, 3.985], [3.202, 11.39, 5.977], [5.741, 2.245, 9.965], [0.7, 3.597, 5.683]], "Ti": [[11.338, 5.119, 6.694], [0.934, 9.895, 10.26], [9.788, 11.332, 5.04], [5.766, 6.529, 6.394], [10.588, 0.583, 10.233], [9.148, 4.593, 4.863], [10.425, 4.162, 10.194], [6.108, 4.434, 3.797], [7.503, 1.707, 9.702], [6.59, 7.921, 1.29]]}}, "run_times": ["melt and quench on the learned potential PET-MAD-S 1.6 (with VASP's single points, to correct its pressure), 6 runs (98 to 103 atoms): 7,390 to 16,322 s each on 4 vCPUs (AMD EPYC).", "r²SCAN+rVV10 relaxation in VASP, 6 runs (98 to 103 atoms): 760 to 4,528 s each on 16 vCPUs (AMD EPYC, Intel Xeon).", "r²SCAN response to a field in VASP, 4 runs (98 to 103 atoms): 1,628 to 3,076 s each on 16 vCPUs (AMD EPYC, Intel Xeon).", "r²SCAN+rVV10 force constants in VASP, 4 runs (98 to 103 atoms): 680 to 1,403 s each on 16 vCPUs (AMD EPYC).", "r²SCAN+rVV10 elastic constants in VASP, 6 runs (98 to 103 atoms): 1,383 to 3,405 s each on 16 vCPUs (AMD EPYC, Intel Xeon).", "HSE06 levels in VASP, 4 runs (98 to 103 atoms): 306 to 598 s each on 16 vCPUs (AMD EPYC, Intel Xeon).", "r²SCAN optical spectrum in VASP, 4 runs (98 to 103 atoms): 1,056 to 1,752 s each on 16 vCPUs (AMD EPYC)."]}